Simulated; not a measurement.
{"formula": "Ca2ScMoO6", "space_group": "P2_1/c", "property": "surface energy and band edges", "of": {"face": "(0 1 0)", "termination": "O, with O at 0.09 Å and Ca at 0.85 Å beneath it as cut"}, "method": {"name": "r²SCAN+U (U = 2.7 eV on Mo) on a slab, with HSE06 for the band edges that are marked so", "program": "dft", "known_error": "Magnets with a gap are untested, and on ten faces of other crystals ionisation energies were on average 0.8 eV too low in r²SCAN and 0.4 eV off in HSE06, and up to 1.7 and 1.1 too low. No slab in those tests had a U."}, "notes": ["The slab was started in the crystal's magnetic order, and no other was tried at the face.", "The moments are sizes, for each element's outermost atoms, however deep those lie. Each is within a sphere whose radius is about 0.4 of its atom's shortest bond, so a change in that bond at the face changes the value by that alone.", "The cut breaks 14.0 Ca–O (2.39 to 2.65 Å), 4.7 Mo–O (2.01 Å) and 4.7 Sc–O (2.14 Å) bonds per nm², for the two new faces together.", "In the slab's middle, the orbitals that have a U started from the crystal's own filling. Near its faces they went on from a thinner slab's, which had started from that too. The free atoms were slightly shaken. The outer ions' other fillings weren't searched, and one may lie lower.", "The slab is bare and stoichiometric. A learned potential (PET-OMat) chose its cut and starting positions, from which r²SCAN+U relaxed it, with its middle held. A reconstruction may have been missed.", "The remaining notes are on the crystal's structure and ground state.", "The gap in r²SCAN+U may be too narrow, but a U on Mo or W can also open a gap in a crystal that is really a metal.", "r²SCAN+U can choose the wrong magnetic order, or give one to a crystal that really has none.", "A U can give moments to a compound with one d electron that really has none, as it does the metal SrVO₃, and VO₂, whose ions really pair."], "caution": "Some of these results are doubtful; see the notes after them.", "structure": {"cell": {"a": 5.444, "b": 5.632, "c": 9.607, "beta": 125.09}, "sites": [["Ca", "4e", 0.2431, 0.0535, 0.7518], ["Sc", "2a", 0, 0, 0], ["Mo", "2d", 0.5, 0, 0.5], ["O", "4e", 0.1685, 0.1877, 0.455], ["O", "4e", 0.2554, 0.7047, 0.4485], ["O", "4e", 0.3497, 0.0333, 0.2554]], "relaxed_in": "r²SCAN+U (U = 2.7 eV on Mo)", "starting_structure": "a calculated one from the Alexandria database", "slab": {"atoms": 60, "thickness_A": 16.9, "surface_cell": {"a": 5.44, "b": 7.86, "gamma": 89.4}}}, "values": {"surface_energy_J_per_m2": 1.31, "ionisation_energy_eV": 4.82, "electron_affinity_eV": 4.05, "ionisation_energy_hse06_eV": 4.96, "electron_affinity_hse06_eV": 3.8, "gap_at_face_eV": 0.76, "tensile_surface_stress_averaged_over_directions_N_per_m": -0.5, "outer_atoms_move_out_from_slab_middle_A": {"O": -0.26}, "moment_within_spheres_of_topmost_atoms_μB": {"Mo": 0.44}, "their_moment_within_spheres_in_the_crystal_μB": {"Mo": 0.53}}, "ground_state": {"method": "r²SCAN+U", "program": "dft", "energy_above_hull_meV_per_atom": 0, "magnetic_order": "ferromagnetic", "kind_of_order_is_decided_in_this_method": false}, "notes_on_the_results": {"notes": ["In HSE06 the crystal and the slab may have their open shells in different states, so its band edges are less sure.", "Another cut of this face, which the learned potential puts about as low or lower, wasn't calculated to the end or failed a check.", "The remaining notes are on the crystal's structure and ground state.", "The magnetic order is undecided, since the lowest states are too close to rank with confidence.", "The gap depends on the order: in r²SCAN+U and on the same k-points, another state, with opposed spins and no net moment, has a gap that is 0.37 eV wider."]}, "run_times": {"this_property": ["The learned potential PET-OMat, first guess at the structure, which DFT may not use (20 atoms): 10 s on 4 vCPUs (Intel Xeon).", "The learned potential PET-OMat, screening and relaxations of candidate slabs, 4 runs (at most 96 atoms): from 2.1 min (1 face) to 6.3 min (14 faces) on 16 vCPUs, summing to 13 min.", "r²SCAN+U relaxation in a fixed cell, 10 runs (spin-polarised): from 2.1 min (20 atoms, 140 k-points, 6 steps) to 8.2 min (60 atoms, 20 k-points, cell with vacuum, 9 steps) on 16 vCPUs (Intel Xeon), summing to 50 min.", "r²SCAN+U single point, 14 runs (spin-polarised): from 25 s (20 atoms, 150 k-points) to 6.6 min (60 atoms, 30 k-points, cell with vacuum) on 16 vCPUs (Intel Xeon), summing to 30 min.", "r²SCAN+U single point with band energies, 4 runs (spin-polarised): from 20 s (20 atoms, 72 k-points, bands at 1 k-point) to 7.0 min (60 atoms, 30 k-points, bands at 38 k-points, cell with vacuum) on 16 vCPUs, summing to 14 min.", "r²SCAN+U single point with band energies (20 atoms, 36 k-points, bands at 1 k-point, spin-polarised): 48 s on 4 vCPUs (Intel Xeon).", "HSE06 single point with band energies, 2 runs (20 atoms, 36 k-points, bands at 2 k-points, spin-polarised): 64 to 96 s each on 16 vCPUs.", "PBEsol+U single point, 2 runs (20 atoms, 12 k-points, spin-polarised): 11 s each on 4 vCPUs (AMD EPYC).", "PBEsol+U search for the lowest filling of the orbitals (20 atoms, 12 k-points, spin-polarised, light settings): 2.4 min on 4 vCPUs (AMD EPYC).", "HSE06 single point, 3 runs (40 atoms, 9 k-points, spin-polarised, cell with vacuum): 36 to 75 min each on 16 vCPUs (Intel Xeon), summing to 2.7 h.", "Together these used 72 vCPU-hours.", "These runs were for 4 cuts of its faces together."]}}